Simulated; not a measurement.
{"title": "Co-reactant's ligand exchange, on α-cristobalite SiO₂(101) with 4.9 single silanols per nm²: first AlBr₃ monomer binds at O–H and loses Br as HBr; and in this step NH₃ replaces the grafted group's Br with NH₂, releasing HBr", "sort": "co-reactant's ligand exchange", "process": "Steps of this sort occur in a co-reactant's half-cycle of atomic layer deposition. These molecules and this surface are one of many combinations that were calculated for comparison, and need not be a working process.", "equation": "O–AlBr₂* + NH₃ → O–AlBr(NH₂)* + HBr", "notation": "A star marks what is bound to the surface. The atoms before a grafted atom count the surface's hydrogens that its ligands have taken, and it may be bonded to more.", "surface": "α-cristobalite SiO₂(101) with 4.9 single silanols per nm², carrying the product of O–H* + AlBr₃ → O–AlBr₂* + HBr. Its Al atom is bonded to one O and one OH of the face's own", "molecules": ["AlBr₃, aluminium tribromide", "NH₃, ammonia", "HBr, hydrogen bromide"], "series": [{"series": "on several surfaces: first AlBr₃ monomer binds at X–H and loses Br as HBr; and in this step NH₃ replaces the grafted group's Br with NH₂, releasing HBr", "what_changes": "the surface", "here": "α-cristobalite SiO₂(101) with 4.9 single silanols per nm²"}, {"series": "on α-cristobalite SiO₂(101) with 4.9 single silanols per nm²: first MBr₃ binds at O–H and loses Br as HBr; and in this step NH₃ replaces the grafted group's Br with NH₂, releasing HBr", "what_changes": "the central atom M", "here": "Al"}, {"series": "on α-cristobalite SiO₂(101) with 4.9 single silanols per nm²: first AlL₃ binds at O–H and loses L as HL; and in this step NH₃ replaces the grafted group's L with NH₂, releasing HL", "what_changes": "the ligand L", "here": "Br"}, {"series": "on α-cristobalite SiO₂(101) with 4.9 single silanols per nm²: first AlBr₃ monomer binds at O–H and loses Br as HBr; and in this step HY replaces the grafted group's Br with Y, releasing HBr", "what_changes": "the molecule HY", "here": "NH₃"}], "method": {"slab": "The slab was cut from the bulk crystal, with two sheets of tetrahedra. Its lowest layers are held at the bulk's places, and their cut bonds are capped with H. Its top was annealed with the learned potential PET-MAD-S 1.6, and r²SCAN+rVV10 then chose among several forms. The cell has r²SCAN+rVV10's own lattice constants. For this record DFT relaxed all but the 40 held atoms of the slab's 114 (AlSi₃₂H₁₅O₆₄Br₂), in a periodic cell of 12.86 by 12.86 Å at 99° (1.63 nm²) that is 25 Å high. Any DFT that went into making the slab beforehand, as for its lattice constants, was done in our DFT code, another plane-wave PAW code.", "dft": "Plane-wave PAW DFT in VASP 6.6.1, with a cutoff of 500 eV, the Γ point alone, Gaussian smearing of 0.01 eV and a dipole correction. Each gas is one molecule in a box, at the same cutoff. The PAW datasets are VASP's Al, Br_GW, H_GW, N_GW_new, O_GW_new and Si, whose projectors are applied in real space on slabs. Structures were converged on r²SCAN+rVV10's own forces, to 0.03 eV/Å unless a doubt says otherwise, by our optimiser, in which a learned potential only chooses the next point. Each energy is then a single point from a fresh start, with its total moment held at a whole number. Where a closed shell on a slab had orbitals that polarise easily, or a narrow gap, a start with opposed moments was tried too, and a triplet if that won, if the gap was narrow or, in r²SCAN+rVV10, if one atom had filled and empty levels close together. A molecule with a small gap was tried at other total moments. Other methods began from r²SCAN+rVV10's moments, and on a slab kept an open shell's total. The lowest state is given, and that search can miss a lower one. The values in HSE06-D3(BJ), rev-vdW-DF2 and RPBE are such single points on r²SCAN+rVV10's structures, and not those methods' own minima or saddles. RPBE has no dispersion term, so can put a state that dispersion binds, as it does a large adsorbed molecule, far too high. Short launches in RPBE start each run, seed its spins, and print the charges of r²SCAN+rVV10's orbitals, which they then hold still. Their energies and forces, of which VASP can warn, aren't used.", "search": "Paths were searched with the potential PET-MAD (PET-MAD-S 1.6, learned from r²SCAN without spin), with D3(BJ) added. From 6 choices of reacting atoms it relaxed 232 poses with the bonds half made, tried to climb from 36 of them to saddles, and drove the bonds from 20 other starts, and found 4 paths, repeats included. The choices were of these sorts: at the grafted Al, with the molecule's hydrogen going straight to the Br; at the grafted Al, with the molecule's proton passed on by an OH bonded to one Si; at the grafted Al, with the molecule's proton passed on by an OH bonded to one Al and one Si. A second learned potential made 144 further searches for saddles and relaxed 200 poses of the adsorbed gas. 5 of the lowest paths were then tried in DFT. The record gives one that runs downhill from the gas if there is one, and otherwise the lowest, preferring those without side reactions. Each saddle has a negative curvature in DFT, and was followed down on both sides. A lower path, or another reaction altogether, may exist. Any barrier between the gas and the path's start wasn't searched for in DFT.", "clusters": "A value “on a cluster” is the slab's in HSE06-D3(BJ), plus the named method's less HSE06-D3(BJ)'s on H12AlBr2NO3Si2, which is cut from each structure around the reacting atoms, with H on its 7 cut bonds. A gas is its own cluster. Those runs are PySCF's, all-electron and scalar-relativistic (X2C), with density fitting and no counterpoise correction. The functionals are in x2c-TZVPPall with added diffuse functions, and the VV10 and rVV10 terms are evaluated on densities that were converged without them. CCSD(T) is on restricted Hartree–Fock orbitals in x2c-TZVPPall, with a frozen core, and without the empty natural orbitals that MP2 and HSE06 hardly fill. MP2 adds those orbitals and the step to x2c-QZVPPall with diffuse functions, without extrapolating. Whatever the cluster leaves out, such as most of a molecule's binding by dispersion, stays the hybrid's. As a test of the cut, the change from r²SCAN+rVV10 to HSE06-D3(BJ) in the reaction energy differs by 0.01 eV between cluster and slab, or 2% of that value. In six other cases, ωB97M-V's values on a cluster lay a mean 0.07 eV (6%) from its values on the whole slab in our DFT code, mostly binding more, and 0.19 eV (25%) for one adsorption.", "zero_point_terms": "They are harmonic, from the vibrations of 11 atoms at and around the reacting bonds, with all the others held. Each is for r²SCAN+rVV10's own states, and needn't suit a method whose value is between others. DFT's are from central differences of 0.03 Å, which soften the turning of an X–H, so that a free H₂'s or HF's reads up to about 200i cm⁻¹. "}, "known_errors": ["This sort of step missed our check against measurements. Against 4 measured apparent activation energies, of silanes with silica's OH and of water with Al–CH₃, with zero-point terms added, r²SCAN+rVV10 was off by 0.27 eV on average (31% of their mean size), and too low in 2. On the same structures the error was 0.26 eV (30%) in HSE06-D3(BJ), 0.28 eV (33%) in rev-vdW-DF2, 0.48 eV (56%) in RPBE. Of 5 differences over 0.3 eV between those cases, r²SCAN+rVV10 had the right sign in 3, and was off by 0.45 eV (55%) on average. One reference was measured in supercritical CO₂, and one is our slope through two measured rates. No barrier of a metal precursor, or on a nitride, was checked. As a rough test of energies, one molecule's ligand exchanges in r²SCAN+rVV10 released this share of a whole cycle's measured heat, which includes the film's condensation: 72% for Al₂O₃. These checks, and any counts of repeated searches, are from calculations in our DFT code, another code. On our DFT code's structures for 81 cases, VASP's barriers and energies differed from that code's by a mean 0.016 eV in r²SCAN+rVV10 (1.4% of their mean size), by 0.009 eV or less in HSE06-D3(BJ) and RPBE (under 1%), and by 0.031 eV in rev-vdW-DF2 (3%). In the 38 quickest of 64 cases that were repeated whole, r²SCAN+rVV10's values differed by a median 0.013 eV (1%). But three of those searches ended with another path or site, and had values up to fourfold, or 1.5 eV, apart.", "In 97 random steps of this kind, searched with one potential, a second search with twice the tries found a path more than 0.1 eV lower, or one with no barrier, in 16, where barriers averaged 0.9 eV. Three slower ones hadn't ended, and neither search can find a mechanism that wasn't among its routes.", "In our DFT code, a finer k-mesh moved barriers and reaction energies by under 0.01 eV on average (under 1%), and by 0.17 eV at most.", "Energies are electronic ones, extrapolated to no smearing, with no zero-point, thermal or entropy terms and no spin–orbit coupling. They hold for this slab and coverage, and the slab's size wasn't varied for this case."], "doubts": ["Some of these results are doubtful; see the notes after them."], "reacting_bonds": {"site_and_mechanism": "at the grafted Al, with the molecule's proton passed on by an OH bonded to one Al and one Si", "bonds_to_form": ["Al112–N115", "H116–O105", "H102–Br114"], "bonds_to_break": ["N115–H116", "O105–H102"], "bonds_free_to_break_or_stay": ["Al112–Br114"]}, "outcome": "One saddle was found on the path. After that the atoms had to be dragged into the product's bonding, and fell out of it when they were let go, so the path's end is no minimum. The path's end lies 0.09 eV above the saddle, so the whole step needs more than its barrier.", "values": [{"quantity": "barrier, for a part of the step", "definition": "The energy of the saddle less that of the adsorbed complex. The path itself starts 0.05 eV above the latter, and no barrier between those two was calculated.", "eV": null}, {"quantity": "saddle's energy from the gas, for a part of the step", "definition": "The energy of the saddle less that of the reactants apart. It's negative where the saddle lies below the gas's level.", "eV": null}, {"quantity": "adsorption energy", "definition": "The energy of the adsorbed complex less that of the reactants apart. It's negative where the gas binds. The value includes a change of the surface's own, in which O105–Al112 parted. Only places near the reacting sites were searched.", "eV": {"r²SCAN+rVV10": -1.22, "CCSD(T) on a cluster": -1.18, "HSE06-D3(BJ)": -1.25, "rev-vdW-DF2": -1.15, "RPBE": -1.05, "ωB97M-V on a cluster": -1.2}}, {"quantity": "reaction energy, with further reactions", "definition": "The energy of the products apart less that of the reactants apart. It's negative where the step releases energy. The surface after was relaxed from this path's end, and may not be in its lowest form. It isn't that of the equation as written, since other bonds have changed too (in the surface after the step, H109–N115 formed).", "eV": {"r²SCAN+rVV10": -0.69, "CCSD(T) on a cluster": -0.7, "HSE06-D3(BJ)": -0.62, "rev-vdW-DF2": -0.67, "RPBE": -0.68, "ωB97M-V on a cluster": -0.66}}, {"quantity": "reaction energy to the lowest product found", "definition": "The same equation's energy, to the lowest product of a separate search over sites and conformers, which a learned potential proposed and DFT relaxed. No path to that product was calculated. This case's series take this value. Its route or site, before it relaxed: at the grafted Al, with the molecule's hydrogen going straight to the Br. In it Al112 is bonded to O98, N115, O105 and Br113; N115 is bonded to H118, H117 and Al112.", "eV": {"r²SCAN+rVV10": 0.69, "HSE06-D3(BJ)": 0.75, "rev-vdW-DF2": 0.64, "RPBE": 0.62}, "agreement": "The slab's 3 methods with dispersion agree on the sign, and span 0.11 eV, or 16% of r²SCAN+rVV10's value. RPBE, without dispersion, has the same sign as r²SCAN+rVV10."}], "notes": ["Where two minima follow each other on the path, the saddle between them wasn't located. They can differ in conformation or in bonding.", "No rate is given, since the barrier or the vibrations that were calculated don't support one.", "HSE06-D3(BJ)'s exact exchange is on VASP's coarser grid (PRECFOCK = Fast). "], "states": {"about": "All of these are r²SCAN+rVV10's, unless a key names another method. An atom's number is its place in the cell, and a bonded neighbour is any atom within about 1.3 times the sum of the covalent radii, which at a saddle can be a mere contact. Energies count from the surface before the step, with any arriving gas far away. An imaginary wavenumber is from DFT's curvature along a direction that the optimiser's model gave, so its size is roughly a lower limit. Stiff vibrations are the harmonic ones above 1300 cm⁻¹, of the atoms around the reacting bonds alone. A slab's gap and edges are those of the whole thin slab at its k-points, surface states and underside included, so they aren't the material's own. Where a molecule has no bound empty level, its LUMO is a state of its box. The dipole is the whole cell's, and is positive where its positive end is on top. Bader's charges are from VASP's smooth valence density, in basins that critic2 found, and in tests lay up to 0.23 e from those of our DFT code (about 6% of Si's, and 10% of H's). ", "in_order": [{"state": "the surface before the step", "is": "a minimum", "lengths_Å": {"H102–Br114": 4.06, "O105–H102": 0.99, "Al112–Br114": 2.28}, "stiff_vibrations_per_cm": [3402], "bonded_neighbours_Å": {"H102": "O105 0.99", "O105": "H102 0.99, Si81 1.71, Al112 1.91", "Al112": "O98 1.71, O105 1.91, Br114 2.28, Br113 2.28", "Br114": "Al112 2.28"}, "bader_charges_e": {"H102": 0.7, "O105": -1.55, "Al112": 2.41, "Br114": -0.76}, "gap_eV": {"r²SCAN+rVV10": 5.88, "HSE06-D3(BJ)": 6.64}, "band_edges_from_the_vacuum_eV": {"r²SCAN+rVV10": {"highest_filled": -7.83, "lowest_empty": -1.95}, "HSE06-D3(BJ)": {"highest_filled": -8.39, "lowest_empty": -1.75}}, "dipole_e_Å": -0.42}, {"state": "the arriving gas", "is": "a molecule of NH₃", "lengths_Å": {"N115–H116": 1.01}, "stiff_vibrations_per_cm": [1663, 1665, 3449, 3570, 3574], "bonded_neighbours_Å": {"N115": "H117 1.01, H116 1.01, H118 1.01", "H116": "N115 1.01"}, "bader_charges_e": {"N115": -1.23, "H116": 0.41}, "homo_lumo_gap_eV": {"r²SCAN+rVV10": 6.21, "HSE06-D3(BJ)": 6.75}}, {"state": "the adsorbed complex", "is": "a minimum off the path, the lowest that was found with the gas whole, which may lie at another site", "energy_eV": -1.22, "lengths_Å": {"N115–H116": 1.02, "N115–Al112": 1.94, "H118–Al112": 2.48}, "stiff_vibrations_per_cm": [1348, 1624, 1654, 3253, 3452, 3521, 3632], "bonded_neighbours_Å": {"Al112": "O98 1.70, N115 1.94, Br114 2.26, Br113 2.33", "N115": "H117 1.02, H116 1.02, H118 1.03, Al112 1.94", "H116": "N115 1.02", "H118": "N115 1.03"}, "bader_charges_e": {"Al112": 2.4, "N115": -1.46, "H116": 0.49, "H118": 0.54, "sum over the atoms from the gas": 0.04}, "gap_eV": {"r²SCAN+rVV10": 5.74, "HSE06-D3(BJ)": 6.42}, "dipole_e_Å": -0.03, "other_bonds_since_the_reactants": "O105–Al112 parted"}, {"state": "the path's start", "is": "a minimum", "energy_eV": -1.16, "lengths_Å": {"Al112–N115": 1.95, "H116–O105": 1.96, "H102–Br114": 2.51, "N115–H116": 1.03, "O105–H102": 0.97, "Al112–Br114": 2.32}, "other_bonds_since_the_reactants": "O105–Al112 parted"}, {"state": "the saddle", "is": "a saddle", "lengths_Å": {"Al112–N115": 1.79, "H116–O105": 0.98, "H102–Br114": 1.9, "N115–H116": 2.87, "O105–H102": 1.07, "Al112–Br114": 2.4}, "angles_deg": {"H116–N115–Al112": 90, "Br114–Al112–N115": 100, "N115–H116–O105": 116, "H102–O105–H116": 108, "O105–H102–Br114": 173, "Al112–Br114–H102": 83}, "stiff_vibrations_per_cm": [1528, 1565, 2069, 3466, 3513, 3598], "bonded_neighbours_Å": {"H102": "O105 1.07", "O105": "H116 0.98, H102 1.07, Si81 1.73", "Al112": "O98 1.72, N115 1.79, Br113 2.34, Br114 2.40", "Br114": "Al112 2.40", "N115": "H117 1.01, H118 1.01, Al112 1.79", "H116": "O105 0.98"}, "bader_charges_e": {"H102": 0.61, "O105": -1.45, "Al112": 2.39, "Br114": -0.69, "N115": -1.65, "H116": 0.74}, "gap_eV": {"r²SCAN+rVV10": 4.5, "HSE06-D3(BJ)": 5.38}, "dipole_e_Å": -0.33, "other_bonds_since_the_reactants": "O105–Al112 parted"}, {"state": "intermediate 1", "is": "a minimum", "energy_eV": 0.76, "lengths_Å": {"Al112–N115": 1.78, "H116–O105": 0.99, "H102–Br114": 1.91, "N115–H116": 4.29, "O105–H102": 1.07, "Al112–Br114": 2.39}, "other_bonds_since_the_reactants": "O105–Al112 parted"}, {"state": "the path's end", "is": "no minimum, but the point to which the atoms were dragged", "energy_eV": 0.92, "lengths_Å": {"Al112–N115": 1.77, "H116–O105": 0.98, "H102–Br114": 1.6, "N115–H116": 4.4, "O105–H102": 1.36, "Al112–Br114": 2.47}, "other_bonds_since_the_reactants": "O105–Al112 parted"}, {"state": "the surface after the step", "is": "a minimum", "lengths_Å": {"Al112–N115": 1.96, "H116–O105": 0.97, "N115–H116": 3.46}, "stiff_vibrations_per_cm": [1630, 3200, 3503, 3706], "bonded_neighbours_Å": {"O105": "H116 0.97, Si81 1.64", "Al112": "O98 1.71, O106 1.72, N115 1.96, Br113 2.30", "N115": "H117 1.02, H109 1.02, H118 1.03, Al112 1.96", "H116": "O105 0.97"}, "bader_charges_e": {"O105": -1.49, "Al112": 2.44, "N115": -1.46, "H116": 0.7}, "gap_eV": {"r²SCAN+rVV10": 5.99, "HSE06-D3(BJ)": 6.56}, "band_edges_from_the_vacuum_eV": {"r²SCAN+rVV10": {"highest_filled": -7.14, "lowest_empty": -1.15}, "HSE06-D3(BJ)": {"highest_filled": -7.73, "lowest_empty": -1.17}}, "dipole_e_Å": 0.44, "other_bonds_since_the_reactants": "O106–Al112 and H109–N115 formed, and O105–Al112 and O106–H109 parted"}, {"state": "the leaving gas", "is": "a molecule of HBr", "lengths_Å": {"H102–Br114": 1.42}, "stiff_vibrations_per_cm": [2646], "bonded_neighbours_Å": {"H102": "Br114 1.42", "Br114": "H102 1.42"}, "bader_charges_e": {"H102": 0.13, "Br114": -0.13}, "homo_lumo_gap_eV": {"r²SCAN+rVV10": 6.78, "HSE06-D3(BJ)": 7.31}}]}, "structures": {"about": "Positions in Å of the reacting groups and the atoms that hold them, with the vacuum along +z. The slab is periodic in its plane, so two bonded atoms may be printed a cell apart. The minima and saddles are r²SCAN+rVV10's.", "the path's start": "Si81 5.10 12.31 12.78; O98 1.26 11.22 13.84; H102 4.57 12.20 14.94; O105 4.91 11.62 14.25; O106 0.94 14.84 14.24; H109 1.55 14.28 14.74; Al112 1.66 10.91 15.47; Br113 0.07 9.93 16.75; Br114 2.63 12.79 16.42; N115 3.13 9.63 15.40; H116 3.94 10.04 14.89; H117 3.47 9.33 16.31; H118 2.90 8.79 14.88", "the saddle": "Si81 5.06 12.21 12.65; O98 1.37 11.41 13.69; H102 4.34 11.95 14.94; O105 4.87 11.42 14.17; O106 1.22 14.89 14.34; H109 0.57 14.23 14.60; Al112 1.58 11.40 15.40; Br113 -0.42 12.32 16.18; Br114 3.25 12.95 16.12; N115 2.35 9.85 15.86; H116 4.59 10.47 14.19; H117 2.70 9.68 16.80; H118 2.01 8.96 15.50", "the surface after the step": "Si81 5.02 12.22 12.74; O98 1.23 11.50 13.73; O105 4.82 11.52 14.21; O106 1.22 14.48 14.11; H109 3.02 13.60 16.17; Al112 1.08 12.88 14.73; Br113 -0.70 12.72 16.18; N115 2.69 12.70 15.84; H116 4.87 10.55 14.22; H117 2.54 12.12 16.66; H118 3.45 12.27 15.29"}, "notes_on_the_results": {"doubts": ["By the surface after the step, H109–N115 formed, and O106–H109 parted too. The equation doesn't show that, and the energies include it.", "At the saddle none of the step's own bonds is clearly forming or breaking: each is either well beyond a bond's length or little changed by the unstable mode, in which H117 moves most. So it's either a very loose saddle or that of another motion on the way, such as a group's turning. Values that rest on it are this path's, and a better path may lie lower."]}, "run_times": ["search for the lowest product with the learned potential PET-MAD and D3(BJ), 2 runs (116 to 118 atoms): 269 to 669 s each on 16 vCPUs (AMD EPYC, Intel Xeon).", "first guesses at the step's saddles with the learned potential PET-MAD and D3(BJ), 2 runs (116 to 118 atoms): 514 to 636 s each on 16 vCPUs (AMD EPYC).", "relaxations with a learned potential, and not DFT, 3 runs (114 to 118 atoms): 23 to 57 s each on one shared H100.", "checks of the proposed structures with the learned potential PET-MAD and D3(BJ), 3 runs (116 to 118 atoms): 39 to 322 s each on 8 vCPUs (AMD EPYC).", "search for the step's paths with the learned potential PET-MAD and D3(BJ) (118 atoms): 6,517 s on 16 vCPUs (Intel Xeon).", "searches for saddles and their ends with a learned potential, and not DFT, 3 runs (118 atoms): 33 to 160 s each on one shared H100.", "single points of a molecule or a capped cluster in HSE06-D3(BJ), ωB97M-V, r²SCAN+rVV10, in a triple-zeta basis, in PySCF, 4 runs (2 to 19 atoms): 7 to 152 s each on 8 vCPUs (Intel Xeon).", "CCSD(T) of a molecule or a capped cluster in a triple-zeta basis, with MP2 in a quadruple-zeta one, in PySCF, 4 runs (17 to 21 atoms): 564 to 2,183 s each on 16 vCPUs (Intel Xeon).", "CCSD(T) of a molecule or a capped cluster in a triple-zeta basis, with MP2 in a quadruple-zeta one, in PySCF, 2 runs (2 to 4 atoms): 7 to 8 s each on 8 vCPUs (Intel Xeon).", "single points of a molecule or a capped cluster in HSE06-D3(BJ), ωB97M-V, r²SCAN+rVV10, in a triple-zeta basis, in PySCF, 2 runs (21 atoms): 146 to 149 s each on 16 vCPUs (Intel Xeon)."]}